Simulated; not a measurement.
{"formula": "Ti4FeCo5", "space_group": "P4/mmm", "property": "magnetic moments under pressure", "method": {"name": "r²SCAN, from cells of slightly less and more volume with the shape and atoms relaxed, at 0 K", "program": "dft", "known_error": "In our tests of r²SCAN on three strongly magnetic metals, the net moment's fall with pressure was within 12% of the measured one in two of them, but three times too small in YFe₂, and in 29 crystals whose d ln m/d ln V was 1 or more, another meta-GGA found no magnetic order in half, and typically differed by a factor of two in the rest."}, "notes": ["The remaining notes are on the crystal's structure and ground state.", "r²SCAN puts the magnetic metals Cr, Fe and Co too low in energy beside many of their compounds, so one that has been made can seem unstable, most of all where that element is among its competing phases.", "r²SCAN can give a metal moments that are too large, or that the real one lacks, and can choose the wrong order."], "structure": {"cell": {"a": 2.963, "c": 14.765}, "sites": [["Ti", "2g", 0, 0, 0.1945], ["Ti", "2g", 0, 0, 0.3981], ["Fe", "1a", 0, 0, 0], ["Co", "1d", 0.5, 0.5, 0.5], ["Co", "2h", 0.5, 0.5, 0.0922], ["Co", "2h", 0.5, 0.5, 0.2958]], "relaxed_in": "r²SCAN", "starting_structure": "a calculated one from the Alexandria database"}, "values": {"log_moment_slope_with_log_volume": 1.32, "hydrostatic_bulk_modulus_GPa": 167}, "ground_state": {"method": "r²SCAN", "program": "dft", "energy_above_hull_meV_per_atom": 8, "magnetic_order": "ferromagnetic"}, "notes_on_the_results": {"notes": ["With 2% less and more volume (steps of 0.02 in ln V), and the shape and atoms relaxed, in the same magnetic order, the pressure changes by +3.49 and −3.20 GPa, which is a bulk modulus of 167 GPa. Each 1% of volume changes a by 0.34% and c by 0.33%.", "The integral of the spin density's size, which is 1.32 μB per atom, changes by −2.65% when squeezed and by +2.64% when stretched, so d ln m/d ln V is 1.32. The net moment changes by −0.012 and +0.011 μB per formula unit."]}, "run_times": {"this_property": ["r²SCAN relaxation in a fixed cell, 5 runs (10 atoms, 676 k-points, spin-polarised): from 12 s (2 steps) to 21 s (1 step) on 16 vCPUs, summing to 84 s."]}}